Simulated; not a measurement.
{"formula": "CsSmTiS4", "space_group": "P2_1/m", "property": "band gap", "method": {"name": "HSE06, without phonons or spin–orbit coupling", "program": "our DFT code", "known_error": "In our tests on six semiconductors with 4f electrons in the core, HSE06's gap was narrower than the measured one, mostly an edge of absorption, by 0.35 eV on average and by up to 0.6."}, "notes": ["HSE06's band edges were sought on its k-mesh, at points where the ground state's bands lie at or near their edges, and where its own levels pointed to a narrower gap. So a place that symmetry doesn't fix is usually taken from those bands, and is only rough.", "Real 4f levels can lie within the gap, and absorb light below it.", "Coordinates of k are in the reciprocal axes of the conventional cell.", "The remaining notes are on the crystal's structure and ground state.", "Sm is calculated as trivalent, with its 4f electrons held in the core, so their moment and levels are left out. Its PAW file is pslibrary's, regenerated with an added f projector that was set by agreement with VASP.", "Sm's empty 4f level may really lie below the conduction band, and narrow the gap."], "structure": {"cell": {"a": 6.624, "b": 6.739, "c": 9.445, "beta": 109.36}, "sites": [["Cs", "2e", 0.2312, 0.25, 0.4402], ["Sm", "2e", 0.2802, 0.25, 0.9549], ["Ti", "2e", 0.7207, 0.25, 0.8329], ["S", "2e", 0.9236, 0.25, 0.6852], ["S", "2e", 0.9345, 0.25, 0.0695], ["S", "4f", 0.487, 0.5052, 0.8009]], "relaxed_in": "r²SCAN+rVV10", "starting_structure": "a calculated one from the Alexandria database"}, "values": {"band_gap_eV": 3.1, "gap_type": "indirect, but nearly direct", "valence_top_at": "near k = (0.32, 0, 0.27)", "conduction_bottom_at": "near k = (0.33, 0, 0)", "least_direct_gap_eV": 3.13, "least_direct_gap_at": "near k = (0.33, 0, 0)"}, "ground_state": {"method": "r²SCAN+rVV10", "program": "our DFT code", "energy_above_hull_meV_per_atom": 21, "band_gap_eV": 2.45, "magnetic_order_without_4f_moments": "none"}, "notes_on_the_results": {"notes": ["At their nearest, the two edges' k-points lie 0.18 Å⁻¹ apart."]}, "run_times": {"this_property": ["Our DFT code, HSE06 single point with band energies (14 atoms, 24 k-points, bands at 8 k-points): 3.2 min on 16 vCPUs (Intel Xeon)."]}}